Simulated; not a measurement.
{"formula": "ZnFe5O8", "space_group": "I-4m2", "property": "orbital make-up of the electronic states", "method": {"name": "r²SCAN+U (U = 2.5 eV on Fe), with Löwdin's projections of the states", "program": "our DFT code", "known_error": "In our tests on eleven compounds of Cr to Ni, VASP's U, which acts on other orbitals than our DFT code's, gave the d states 1 to 9 points more of the valence edge, in one made the lowest empty state another band's, and moved the d states' centre up by up to 0.4 eV and the anion's p down by up to 0.6 in the five where those were compared, while another choice of orbitals often changes a share by 10 to 60% of itself."}, "notes": ["Our DFT code projects the states on free atoms' orbitals, made orthogonal by Löwdin's method, and our own script averages over energy, so counts and shares are approximate.", "A shell's centre is the mean energy of the middle 80% of its filled states, over all its element's atoms, and its marks are the means around their 10% and 90% points. Its count includes its share of the bonds, so a formally empty shell has one too.", "What a shell has below the lowest energy that is counted, as in the 2s bands of N, O and F, is left out, so its count can be short.", "In our tests against measurement (in arXiv:1505.05245 and arXiv:2007.11150), r²SCAN put the d states of Zn and Cd 1.6 to 3.2 eV too high.", "Energies are from the valence-band top, and states are counted down to −12 eV, or −17 for Zn 3d. A shell may have gaps between its marks, so its centre is a mean and needn't be a level. Weight in a distant band can pull a mark far out, and the centre too.", "The U lowers the filled states of the shell that it acts on and raises the empty ones, so these figures depend on its size.", "The shares of the highest filled and the lowest empty state are means over any states that are degenerate with them. Those within 0.3 eV can differ, since a flatter band nearby can outweigh that state.", "The rest of the states lies in shells that aren't named, such as most elements' outer s, or in no orbital, as between the atoms. Most metals' empty p shells aren't projected on, so their neighbours' counts and shares take in part of that weight.", "The remaining notes are on the crystal's structure and ground state.", "In our tests on oxides, the gap in r²SCAN with a U missed measured ones by 0.5 eV on average, and was about as often too wide as too narrow.", "r²SCAN+U can choose the wrong magnetic order, or give one to a crystal that really has none.", "With a U, an order of the d orbitals can distort a crystal far more than it really does."], "caution": "The crystal's structure or ground state is in some doubt; see the notes after the results.", "values": {"filled_shells": {"Zn 3d": {"electrons_per_atom": 9.9, "centre_eV": -6.14, "lower_mark_eV": -7.1, "upper_mark_eV": -3.9}, "Fe 3d": {"electrons_per_atom": 5.8, "centre_eV": -6.49, "lower_mark_eV": -8.7, "upper_mark_eV": -2.3}, "O 2p": {"electrons_per_atom": 5.2, "centre_eV": -4.52, "lower_mark_eV": -7.5, "upper_mark_eV": -2.2}}, "shares_within_0.3_eV_of_the_valence_band_top_percent": {"Fe 3d": 81, "O 2p": 18, "the rest": 1}, "shares_within_0.3_eV_of_the_conduction_band_bottom_percent": {"Fe 3d": 96, "O 2p": 3, "the rest": 1}, "shares_of_the_highest_filled_state_percent": {"Fe 3d": 74, "O 2p": 25}, "shares_of_the_lowest_empty_state_percent": {"Fe 3d": 98, "the rest": 1}, "other_spins_edge_below_the_valence_band_top_eV": 1.52, "other_spins_edge_above_the_conduction_band_bottom_eV": 1.97, "top_and_bottom_have_opposite_spins": true}, "structure": {"cell": {"a": 5.963, "c": 8.555}, "sites": [["Zn", "2a", 0, 0, 0], ["Fe", "2c", 0, 0.5, 0.25], ["Fe", "8i", 0.2493, 0, 0.3749], ["O", "8i", 0.2311, 0, 0.612], ["O", "8i", 0.268, 0, 0.1363]], "relaxed_in": "r²SCAN+U (U = 2.5 eV on Fe)", "starting_structure": "a calculated one from the Materials Project"}, "ground_state": {"method": "r²SCAN+U", "program": "our DFT code", "energy_above_hull_meV_per_atom": 8, "magnetic_order": "ferrimagnetic"}, "notes_on_the_results": {"notes": ["The remaining notes are on the crystal's structure and ground state.", "The crystal's structure is within 0.1 Å of space group F-43m.", "The crystal's relaxation began in space group F-43m with 14 atoms in the primitive cell, and didn't keep that symmetry.", "The electrons with a U may settle in several states, and this is the lowest that a search found in this cell."]}, "run_times": {"this_property": ["Our DFT code, r²SCAN+U single point with density of states (14 atoms, 7×7×7 k-mesh, 13×13×13 k-mesh for the density of states, spin-polarised): 67 s on 16 vCPUs (AMD EPYC)."]}}